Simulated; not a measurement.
{"formula": "Ga2Se3", "space_group": "Cc", "property": "relaxed structure and ground state", "method": {"name": "BEEF-vdW", "program": "VASP 6.6.1", "in_general": "The crystal is relaxed with density functional theory in VASP, a plane-wave PAW code, using BEEF-vdW, a nonlocal van der Waals functional that was trained on molecules, solids and surfaces, with spin. DFT starts from a learned potential's guess (PET-MAD or PET-OMat) where that lies near the starting structure, and from the starting structure too where the guess goes far. A few collinear magnetic orders are tried wherever a moment survives, and the relaxation keeps the starting symmetry unless such an order lowers it. All this is at 0 K, for perfectly ordered crystals, without zero-point energy, spin–orbit coupling or a Hubbard U. VASP gives the energies, forces and stresses, and our own optimiser moves the atoms and the cell, with the stress corrected for the finite cutoff."}, "values": {"volume_Å3_per_atom": 26.69, "density_g_per_cm3": 4.68, "formation_energy_eV_per_atom": -0.591, "band_gap_eV": 0.99, "least_direct_gap_eV": 0.99, "magnetic_order": "none"}, "structure": {"cell": {"a": 6.853, "b": 12.052, "c": 6.818, "beta": 108.58}, "sites": [["Ga", "4a", 0, 0.0853, 0], ["Ga", "4a", 0.0329, 0.2514, 0.5038], ["Se", "4a", 0.1342, 0.4143, 0.3615], ["Se", "4a", 0.1449, 0.2579, 0.8908], ["Se", "4a", 0.1639, 0.0779, 0.3854]], "relaxed_in": "BEEF-vdW", "starting_structure": "a measured one from the Crystallography Open Database", "before_relaxation": {"space_group": "Cc", "cell": {"a": 6.66, "b": 11.65, "c": 6.66, "beta": 108.12}, "sites": [["Ga", "4a", 0, 0.0798, 0], ["Ga", "4a", 0.0301, 0.2568, 0.5033], ["Se", "4a", 0.1312, 0.4207, 0.3632], ["Se", "4a", 0.1411, 0.2572, 0.8927], ["Se", "4a", 0.1678, 0.0818, 0.3884]]}}, "measured": ["Measured at an unlisted temperature: a = 6.660 Å, b = 11.650 Å, c = 6.660 Å and β = 108.12° (Acta Crystallographica C 39, 968, 1983; COD 2020137). The relaxed volume is 8.7% larger. In the measured cell, the relaxed fractional coordinates put every atom within 0.08 Å of its measured place."], "notes_on_the_results": {"notes": ["Relaxed Ga₂Se₃: space group Cc, 10 atoms in the primitive cell, 26.69 Å³ per atom, 4.68 g/cm³", "Neighbours: Ga1 has 4 Se (1 at 2.38, 2 at 2.51 and 1 at 2.52 Å) [GaSe₄ tetrahedron, angles 102 to 119°]. Ga2 has 4 Se at 2.39 to 2.52 Å [GaSe₄ tetrahedron, angles 105 to 112°]. Se1 has 2 Ga at 2.38 and 2.39 Å (104° apart). Se2 has 3 Ga (1 at 2.50 and 2 at 2.52 Å). Se3 has 3 Ga at 2.51 Å. The shortest Ga–Ga distance is 3.76 Å.", "Formation energy: −0.591 eV per atom, from α-Ga (space group Cmce) and trigonal Se (space group P3_121).", "Magnetism: no moments survive from a start with parallel spins.", "Band gap (BEEF-vdW): 0.99 eV, direct, at Γ."]}, "run_times": {"this_calculation": ["VASP, BEEF-vdW single point, 2 runs (10 atoms): 77 s (3×3×3 k-mesh, spin-polarised, light settings) and 2.8 min (80 k-points) on 16 vCPUs.", "The learned potential PET-OMat, finite-difference Hessian to precondition DFT's relaxation, 2 runs (10 atoms): 7 s each on 4 vCPUs (AMD EPYC).", "VASP, BEEF-vdW relaxation, 2 runs (10 atoms, 3 steps): 1.9 min (3×3×3 k-mesh) and 2.7 min (36 k-points) on 16 vCPUs.", "VASP, BEEF-vdW single point with band energies (10 atoms, 80 k-points, bands at 155 k-points): 2.9 min on 16 vCPUs (Intel Xeon).", "Together these used 3.1 vCPU-hours."]}}